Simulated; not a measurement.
{"material": "Si₀.₄₀₆₂₅Ge₀.₅₉₃₇₅/Si on Si(110)", "family": "junctions of silicon, germanium and tin", "design": {"substrate": "Si", "face": "110", "first": "Si0.40625Ge0.59375", "second": "Si"}, "junction": "Si₀.₄₀₆₂₅Ge₀.₅₉₃₇₅/Si on Si(110)", "substrate": "Si", "face": "110", "method": "VASP. Each layer is strained to the substrate's lattice and relaxed in r²SCAN+rVV10. Its band edges are HSE06's, plus the shift that spin–orbit coupling gives the valence edge in r²SCAN. A superlattice of the two, relaxed in r²SCAN, lines them up. An alloy's conduction edge is the centre of its lowest unfolded valley. Its valence edge comes from the centre of its cell's three top levels, split again by the standard three-band formula, with its parents' calculated splitting under this strain and the cell's own strength of spin–orbit coupling.", "check_against_measurements": {"summary": "Against 19 measured junctions on (001), the barrier for holes missed by 0.10 eV on average, which passed narrowly. Most were measured by only one laboratory each, 17 have pure silicon as one side, and only three differ in tin, by up to 10%. The four barriers for electrons all join silicon to alloys with at most 35% germanium, so those in germanium-rich or tin alloys are unchecked, as are junctions of germanium with its tin alloys, the (110) face and the gaps.", "properties": {"barrier for holes": {"bar": "met", "least_change_taken_as_resolved": "0.2 eV"}, "barrier for electrons": {"bar": "missed, with only four measured junctions against the six needed, though those were 0.05 eV off on average", "least_change_taken_as_resolved": "0.2 eV"}}}, "limits": "The atoms are at rest and the interfaces abrupt. Each layer is taken as coherent and uniform, whether or not it could be grown so. This method's gaps are mostly too small, by up to about 0.3 eV in cubic III–V compounds, 0.5 in cubic II–VI ones and 0.9 in ZnO, so it can close a narrow gap that is really open. Against the centre of the top levels in cells of 256 atoms, in r²SCAN without spin–orbit coupling, an alloy's valence edge was mostly within 0.04 eV, but up to 0.12 too low in alloys of very unlike anions, whose highest, partly localised level lay up to 0.18 above it. The small cell also mixes the valleys, so the conduction edge can lie 0.3 eV above the cell's lowest level, and is then uncertain by about 0.1.", "definition": "A barrier is the step in energy that a carrier meets in passing from the first layer into the second, as the mean of the superlattice's two interfaces. For electrons it is the second layer's conduction edge less the first's, and for holes the first layer's valence edge less the second's.", "barriers_eV": {"HSE06": {"electrons": -0.136, "holes": 0.61}, "HSE06 with spin–orbit coupling": {"electrons": -0.136, "holes": 0.643}}, "alignment_as_calculated": "of type II, with electrons in the second layer and holes in the first, whose edges lie 0.48 eV apart, though its smaller barrier is near enough to zero for the method's error to change the type", "first_layer": {"material": "Si0.40625Ge0.59375", "cell": "one special quasirandom structure of 32 atoms", "unstrained_a_by_Vegards_law_A": 5.561, "mean_strain_in_plane_percent": -2.32, "strain_along_growth_axis_percent": 1.02, "mean_tensile_stress_in_plane_GPa": -4.6, "mean_bond_lengths_A": {"Ge–Ge": 2.411, "Si–Ge": 2.372, "Si–Si": 2.335}, "band_gap_eV": {"HSE06": 0.665, "HSE06 with spin–orbit coupling": 0.616}, "HSE06_valleys_above_conduction_edge_eV": {"Δ": [0.27, 0.26, 0.0], "X": [0.39, 0.37, 0.01], "L": [0.9, 0.88, 0.47, 0.45], "Γ": [1.59]}, "splitting_of_top_two_valence_bands_from_its_parents_under_this_strain_eV": 0.113, "small_cells_own_highest_level_above_the_valence_edge_eV": 0.002, "structure_before_relaxing": {"cell_A": [[7.682, 0.0, 0.0], [0.0, 10.864, 0.0], [0.0, 0.0, 7.976]], "symbols": ["Si", "Si", "Ge", "Ge", "Si", "Ge", "Si", "Ge", "Ge", "Si", "Si", "Ge", "Ge", "Si", "Ge", "Si", "Ge", "Ge", "Ge", "Ge", "Si", "Ge", "Ge", "Si", "Ge", "Si", "Ge", "Ge", "Ge", "Ge", "Si", "Si"], "positions_A": [[0.0, 0.0, 0.997], [0.0, 1.358, 2.991], [1.92, 2.716, 2.991], [1.92, 4.074, 0.997], [0.0, 0.0, 4.985], [0.0, 1.358, 6.979], [1.92, 2.716, 6.979], [1.92, 4.074, 4.985], [0.0, 5.432, 0.997], [0.0, 6.79, 2.991], [1.92, 8.148, 2.991], [1.92, 9.506, 0.997], [0.0, 5.432, 4.985], [0.0, 6.79, 6.979], [1.92, 8.148, 6.979], [1.92, 9.506, 4.985], [3.841, 0.0, 0.997], [3.841, 1.358, 2.991], [5.762, 2.716, 2.991], [5.762, 4.074, 0.997], [3.841, 0.0, 4.985], [3.841, 1.358, 6.979], [5.762, 2.716, 6.979], [5.762, 4.074, 4.985], [3.841, 5.432, 0.997], [3.841, 6.79, 2.991], [5.762, 8.148, 2.991], [5.762, 9.506, 0.997], [3.841, 5.432, 4.985], [3.841, 6.79, 6.979], [5.762, 8.148, 6.979], [5.762, 9.506, 4.985]]}, "structure_after_relaxing": {"cell_A": [[7.682, 0.0, 0.0], [0.0, 10.864, 0.0], [0.0, 0.0, 7.945]], "symbols": ["Si", "Si", "Ge", "Ge", "Si", "Ge", "Si", "Ge", "Ge", "Si", "Si", "Ge", "Ge", "Si", "Ge", "Si", "Ge", "Ge", "Ge", "Ge", "Si", "Ge", "Ge", "Si", "Ge", "Si", "Ge", "Ge", "Ge", "Ge", "Si", "Si"], "positions_A": [[-0.001, 0.024, 1.018], [-0.009, 1.291, 2.99], [1.887, 2.689, 2.985], [1.912, 4.045, 0.969], [0.004, -0.019, 4.942], [0.024, 1.31, 6.943], [1.914, 2.714, 6.944], [1.907, 4.048, 4.987], [0.003, 5.507, 0.989], [0.023, 6.804, 2.993], [1.916, 8.151, 3.013], [1.889, 9.482, 1.029], [-0.02, 5.476, 4.968], [-0.025, 6.811, 6.937], [1.889, 8.182, 6.92], [1.913, 9.503, 4.934], [3.843, 0.004, 0.99], [3.852, 1.314, 3.018], [5.798, 2.716, 3.015], [5.768, 4.067, 1.004], [3.838, -0.047, 4.968], [3.816, 1.333, 6.912], [5.766, 2.74, 6.918], [5.775, 4.077, 4.956], [3.835, 5.478, 1.02], [3.817, 6.809, 2.991], [5.764, 8.157, 3.009], [5.795, 9.483, 0.97], [3.859, 5.444, 4.938], [3.868, 6.814, 6.941], [5.793, 8.181, 6.921], [5.771, 9.508, 4.985]]}}, "second_layer": {"material": "Si", "cell": "four atoms", "unstrained_a_by_Vegards_law_A": 5.432, "mean_strain_in_plane_percent": 0.0, "strain_along_growth_axis_percent": -0.0, "mean_tensile_stress_in_plane_GPa": 0.0, "mean_bond_lengths_A": {"Si–Si": 2.352}, "band_gap_eV": {"HSE06": 1.138, "HSE06 with spin–orbit coupling": 1.123}, "HSE06_valleys_above_conduction_edge_eV": {"Δ": [-0.0, -0.0, 0.0], "X": [0.15, 0.15, 0.15], "L": [1.1, 1.1, 1.1, 1.1], "Γ": [2.18]}, "r2SCAN_splitting_of_top_two_valence_bands_eV": 0.0, "structure_before_relaxing": {"cell_A": [[3.841, 0.0, 0.0], [0.0, 5.432, 0.0], [0.0, 0.0, 3.841]], "symbols": ["Si", "Si", "Si", "Si"], "positions_A": [[0.0, 0.0, 0.96], [0.0, 1.358, 2.881], [1.92, 2.716, 2.881], [1.92, 4.074, 0.96]]}, "structure_after_relaxing": {"cell_A": [[3.841, 0.0, 0.0], [0.0, 5.432, 0.0], [0.0, 0.0, 3.841]], "symbols": ["Si", "Si", "Si", "Si"], "positions_A": [[0.0, 0.0, 0.96], [0.0, 1.358, 2.881], [1.92, 2.716, 2.881], [1.92, 4.074, 0.96]]}}, "superlattice_before_relaxing": {"cell_A": [[7.682, 0.0, 0.0], [0.0, 10.864, 0.0], [0.0, 0.0, 31.254]], "symbols": ["Si", "Si", "Ge", "Ge", "Si", "Ge", "Si", "Ge", "Ge", "Si", "Si", "Ge", "Ge", "Si", "Ge", "Si", "Ge", "Ge", "Ge", "Ge", "Si", "Ge", "Ge", "Si", "Ge", "Si", "Ge", "Ge", "Ge", "Ge", "Si", "Si", "Si", "Si", "Ge", "Ge", "Si", "Ge", "Si", "Ge", "Ge", "Si", "Si", "Ge", "Ge", "Si", "Ge", "Si", "Ge", "Ge", "Ge", "Ge", "Si", "Ge", "Ge", "Si", "Ge", "Si", "Ge", "Ge", "Ge", "Ge", "Si", "Si", "Si", "Si", "Si", "Si", "Si", "Si", "Si", "Si", "Si", "Si", "Si", "Si", "Si", "Si", "Si", "Si", "Si", "Si", "Si", "Si", "Si", "Si", "Si", "Si", "Si", "Si", "Si", "Si", "Si", "Si", "Si", "Si", "Si", "Si", "Si", "Si", "Si", "Si", "Si", "Si", "Si", "Si", "Si", "Si", "Si", "Si", "Si", "Si", "Si", "Si", "Si", "Si", "Si", "Si", "Si", "Si", "Si", "Si", "Si", "Si", "Si", "Si", "Si", "Si"], "positions_A": [[7.681, 0.024, 1.018], [7.673, 1.291, 2.99], [1.887, 2.689, 2.985], [1.912, 4.045, 0.969], [0.004, 10.845, 4.942], [0.024, 1.31, 6.943], [1.914, 2.714, 6.944], [1.907, 4.048, 4.987], [0.003, 5.507, 0.989], [0.023, 6.804, 2.993], [1.916, 8.151, 3.013], [1.889, 9.482, 1.029], [7.662, 5.476, 4.968], [7.657, 6.811, 6.937], [1.889, 8.182, 6.92], [1.913, 9.503, 4.934], [3.843, 0.004, 0.99], [3.852, 1.314, 3.018], [5.798, 2.716, 3.015], [5.768, 4.067, 1.004], [3.838, 10.817, 4.968], [3.816, 1.333, 6.912], [5.766, 2.74, 6.918], [5.775, 4.077, 4.956], [3.835, 5.478, 1.02], [3.817, 6.809, 2.991], [5.764, 8.157, 3.009], [5.795, 9.483, 0.97], [3.859, 5.444, 4.938], [3.868, 6.814, 6.941], [5.793, 8.181, 6.921], [5.771, 9.508, 4.985], [7.681, 0.024, 8.963], [7.673, 1.291, 10.934], [1.887, 2.689, 10.929], [1.912, 4.045, 8.914], [0.004, 10.845, 12.886], [0.024, 1.31, 14.888], [1.914, 2.714, 14.889], [1.907, 4.048, 12.932], [0.003, 5.507, 8.934], [0.023, 6.804, 10.938], [1.916, 8.151, 10.958], [1.889, 9.482, 8.974], [7.662, 5.476, 12.913], [7.657, 6.811, 14.882], [1.889, 8.182, 14.864], [1.913, 9.503, 12.879], [3.843, 0.004, 8.934], [3.852, 1.314, 10.963], [5.798, 2.716, 10.96], [5.768, 4.067, 8.949], [3.838, 10.817, 12.913], [3.816, 1.333, 14.857], [5.766, 2.74, 14.863], [5.775, 4.077, 12.901], [3.835, 5.478, 8.965], [3.817, 6.809, 10.936], [5.764, 8.157, 10.954], [5.795, 9.483, 8.915], [3.859, 5.444, 12.883], [3.868, 6.814, 14.885], [5.793, 8.181, 14.866], [5.771, 9.508, 12.93], [0.0, 0.0, 16.85], [0.0, 1.358, 18.77], [1.92, 2.716, 18.77], [1.92, 4.074, 16.85], [0.0, 0.0, 20.691], [0.0, 1.358, 22.611], [1.92, 2.716, 22.611], [1.92, 4.074, 20.691], [0.0, 0.0, 24.532], [0.0, 1.358, 26.452], [1.92, 2.716, 26.452], [1.92, 4.074, 24.532], [0.0, 0.0, 28.373], [0.0, 1.358, 30.293], [1.92, 2.716, 30.293], [1.92, 4.074, 28.373], [0.0, 5.432, 16.85], [0.0, 6.79, 18.77], [1.92, 8.148, 18.77], [1.92, 9.506, 16.85], [0.0, 5.432, 20.691], [0.0, 6.79, 22.611], [1.92, 8.148, 22.611], [1.92, 9.506, 20.691], [0.0, 5.432, 24.532], [0.0, 6.79, 26.452], [1.92, 8.148, 26.452], [1.92, 9.506, 24.532], [0.0, 5.432, 28.373], [0.0, 6.79, 30.293], [1.92, 8.148, 30.293], [1.92, 9.506, 28.373], [3.841, 0.0, 16.85], [3.841, 1.358, 18.77], [5.762, 2.716, 18.77], [5.762, 4.074, 16.85], [3.841, 0.0, 20.691], [3.841, 1.358, 22.611], [5.762, 2.716, 22.611], [5.762, 4.074, 20.691], [3.841, 0.0, 24.532], [3.841, 1.358, 26.452], [5.762, 2.716, 26.452], [5.762, 4.074, 24.532], [3.841, 0.0, 28.373], [3.841, 1.358, 30.293], [5.762, 2.716, 30.293], [5.762, 4.074, 28.373], [3.841, 5.432, 16.85], [3.841, 6.79, 18.77], [5.762, 8.148, 18.77], [5.762, 9.506, 16.85], [3.841, 5.432, 20.691], [3.841, 6.79, 22.611], [5.762, 8.148, 22.611], [5.762, 9.506, 20.691], [3.841, 5.432, 24.532], [3.841, 6.79, 26.452], [5.762, 8.148, 26.452], [5.762, 9.506, 24.532], [3.841, 5.432, 28.373], [3.841, 6.79, 30.293], [5.762, 8.148, 30.293], [5.762, 9.506, 28.373]]}, "superlattice_after_relaxing": {"cell_A": [[7.682, 0.0, 0.0], [0.0, 10.864, 0.0], [0.0, 0.0, 31.254]], "symbols": ["Si", "Si", "Ge", "Ge", "Si", "Ge", "Si", "Ge", "Ge", "Si", "Si", "Ge", "Ge", "Si", "Ge", "Si", "Ge", "Ge", "Ge", "Ge", "Si", "Ge", "Ge", "Si", "Ge", "Si", "Ge", "Ge", "Ge", "Ge", "Si", "Si", "Si", "Si", "Ge", "Ge", "Si", "Ge", "Si", "Ge", "Ge", "Si", "Si", "Ge", "Ge", "Si", "Ge", "Si", "Ge", "Ge", "Ge", "Ge", "Si", "Ge", "Ge", "Si", "Ge", "Si", "Ge", "Ge", "Ge", "Ge", "Si", "Si", "Si", "Si", "Si", "Si", "Si", "Si", "Si", "Si", "Si", "Si", "Si", "Si", "Si", "Si", "Si", "Si", "Si", "Si", "Si", "Si", "Si", "Si", "Si", "Si", "Si", "Si", "Si", "Si", "Si", "Si", "Si", "Si", "Si", "Si", "Si", "Si", "Si", "Si", "Si", "Si", "Si", "Si", "Si", "Si", "Si", "Si", "Si", "Si", "Si", "Si", "Si", "Si", "Si", "Si", "Si", "Si", "Si", "Si", "Si", "Si", "Si", "Si", "Si", "Si"], "positions_A": [[7.684, 0.034, 1.001], [7.673, 1.283, 2.988], [1.887, 2.684, 2.994], [1.917, 4.043, 0.981], [0.003, 10.844, 4.944], [0.025, 1.311, 6.943], [1.914, 2.717, 6.952], [1.906, 4.048, 4.993], [0.004, 5.499, 1.0], [0.021, 6.807, 2.996], [1.916, 8.157, 3.006], [1.89, 9.467, 1.0], [7.66, 5.479, 4.973], [7.655, 6.808, 6.945], [1.887, 8.18, 6.922], [1.912, 9.5, 4.934], [3.839, 0.019, 0.965], [3.85, 1.304, 3.017], [5.796, 2.713, 3.011], [5.765, 4.054, 0.987], [3.838, 10.814, 4.973], [3.814, 1.333, 6.916], [5.766, 2.741, 6.921], [5.774, 4.075, 4.954], [3.836, 5.49, 1.002], [3.818, 6.811, 2.984], [5.764, 8.165, 3.014], [5.792, 9.486, 0.967], [3.86, 5.445, 4.934], [3.869, 6.812, 6.942], [5.794, 8.181, 6.93], [5.771, 9.507, 4.995], [7.681, 0.026, 8.964], [7.674, 1.287, 10.936], [1.885, 2.689, 10.946], [1.911, 4.043, 8.925], [0.005, 10.843, 12.887], [0.023, 1.318, 14.877], [1.921, 2.725, 14.923], [1.908, 4.047, 12.953], [0.003, 5.506, 8.945], [0.023, 6.803, 10.95], [1.915, 8.151, 10.966], [1.887, 9.481, 8.978], [7.661, 5.483, 12.932], [7.654, 6.8, 14.921], [1.893, 8.185, 14.895], [1.913, 9.493, 12.894], [3.843, 0.005, 8.943], [3.85, 1.31, 10.979], [5.799, 2.714, 10.972], [5.768, 4.065, 8.957], [3.837, 10.815, 12.933], [3.817, 1.316, 14.893], [5.761, 2.751, 14.886], [5.773, 4.077, 12.913], [3.835, 5.478, 8.971], [3.816, 6.811, 10.943], [5.765, 8.158, 10.968], [5.796, 9.483, 8.925], [3.861, 5.449, 12.891], [3.872, 6.796, 14.914], [5.789, 8.192, 14.906], [5.771, 9.502, 12.951], [-0.002, -0.008, 16.868], [-0.0, 1.366, 18.77], [1.919, 2.72, 18.762], [1.917, 4.077, 16.839], [0.0, 0.0, 20.687], [-0.0, 1.357, 22.609], [1.92, 2.714, 22.603], [1.921, 4.074, 20.685], [0.0, -0.0, 24.532], [-0.0, 1.36, 26.453], [1.921, 2.716, 26.439], [1.92, 4.075, 24.521], [-0.001, 0.0, 28.374], [0.002, 1.352, 30.302], [1.915, 2.706, 30.26], [1.919, 4.075, 28.355], [-0.001, 5.441, 16.839], [0.002, 6.788, 18.766], [1.92, 8.143, 18.774], [1.918, 9.52, 16.875], [0.001, 5.43, 20.685], [0.0, 6.792, 22.602], [1.92, 8.15, 22.607], [1.921, 9.508, 20.688], [0.0, 5.434, 24.522], [-0.0, 6.791, 26.442], [1.921, 8.148, 26.447], [1.921, 9.506, 24.527], [0.0, 5.424, 28.355], [0.002, 6.801, 30.253], [1.915, 8.144, 30.263], [1.921, 9.515, 28.361], [3.844, -0.015, 16.872], [3.842, 1.365, 18.769], [5.763, 2.718, 18.772], [5.765, 4.088, 16.865], [3.841, 0.002, 20.685], [3.842, 1.358, 22.605], [5.762, 2.715, 22.608], [5.762, 4.075, 20.69], [3.841, -0.001, 24.523], [3.841, 1.36, 26.438], [5.761, 2.716, 26.443], [5.762, 4.076, 24.525], [3.842, 0.002, 28.356], [3.839, 1.375, 30.259], [5.767, 2.705, 30.272], [5.763, 4.073, 28.362], [3.842, 5.421, 16.865], [3.839, 6.788, 18.774], [5.762, 8.14, 18.764], [5.766, 9.505, 16.852], [3.841, 5.431, 20.692], [3.841, 6.792, 22.608], [5.762, 8.15, 22.601], [5.761, 9.507, 20.68], [3.841, 5.433, 24.526], [3.841, 6.789, 26.448], [5.761, 8.148, 26.44], [5.762, 9.506, 24.522], [3.841, 5.427, 28.366], [3.839, 6.808, 30.266], [5.767, 8.137, 30.253], [5.761, 9.512, 28.354]]}, "run_times": ["r²SCAN+rVV10 relaxation of a strained layer in VASP, 2 runs (4 to 32 atoms): 40 to 2,656 s each on 16 vCPUs (AMD EPYC, Intel Xeon).", "r²SCAN and HSE06 levels of a strained layer in VASP, 2 runs (4 to 32 atoms): 31 to 1,521 s each on 16 vCPUs (AMD EPYC, Intel Xeon).", "r²SCAN levels of a strained layer, without and with spin–orbit coupling, in VASP, 2 runs (4 to 32 atoms): 21 to 475 s each on 16 vCPUs (AMD EPYC, Intel Xeon).", "r²SCAN relaxation of the superlattice in VASP (128 atoms): 828 s on 60 vCPUs (AMD EPYC)."]}